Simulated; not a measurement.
{"formula": "MgCrSi4O10", "space_group": "P4/ncc", "property": "phonon spectrum", "method": {"name": "harmonic phonons by finite displacements in r²SCAN+U", "program": "Our DFT code for the forces and phonopy 4.13 for the dynamical matrices, with our own scripts for the force constants, their interpolation and the sums", "known_error": "In our tests of r²SCAN, 11 of 136 crystals with a measured structure had an imaginary mode, and in 7 crystals whose lowest mode was at 20i to 73i cm⁻¹, VASP's lay within 9 cm⁻¹ of it. Those tests had phonopy's usual interpolation, and not this one, which hasn't been tested against measurement. It's least sure for the softest sound waves, which it can make too stiff or too soft, above all in layers, chains or molecules."}, "notes": ["The force constants are from frozen waves at 6 distinct wavevectors, on a superlattice that is at least 14 Å across.", "The LO–TO splitting is from Born charges and ε∞ found by perturbation theory in our DFT code with PBEsol+U, on the crystal as relaxed in PBEsol+U, with a U of 2.8 eV on Cr, so the longitudinal modes and the highest frequency are less sure than the rest.", "The zone's boundary is listed only where a wave doubles the cell.", "A negative frequency is an imaginary one.", "The remaining notes are on the crystal's structure and ground state.", "In our tests on oxides, the gap in r²SCAN with a U missed measured ones by 0.5 eV on average, and was about as often too wide as too narrow.", "r²SCAN+U can choose the wrong magnetic order, or give one to a crystal that really has none."], "caution": "Some of these results are doubtful; see the notes after them.", "values": {"has_imaginary_modes": true, "most_imaginary_frequency_cm-1": -52, "most_imaginary_at": "Z", "highest_frequency_cm-1": 1293, "optical_frequencies_at_gamma_cm-1": [-32, -26, 29, 30, 30, 47, 49, 49, 59, 59, 85, 86, 92, 97, 97, 106, 106, 109, 112, 120, 120, 124, 132, 136, 137, 137, 145, 149, 162, 170, 187, 212, 215, 215, 215, 216, 217, 217, 227, 229, 229, 243, 243, 252, 252, 253, 253, 257, 261, 262, 268, 274, 274, 277, 288, 288, 295, 295, 302, 304, 305, 305, 311, 311, 311, 318, 320, 320, 321, 331, 331, 333, 338, 338, 342, 345, 354, 354, 359, 362, 364, 373, 375, 377, 377, 386, 396, 398, 403, 403, 404, 404, 406, 417, 418, 419, 419, 426, 430, 430, 431, 438, 438, 445, 445, 450, 450, 453, 472, 474, 475, 475, 476, 476, 480, 494, 500, 502, 504, 504, 508, 522, 522, 550, 551, 562, 563, 575, 590, 590, 591, 591, 617, 652, 657, 670, 670, 672, 672, 760, 760, 763, 763, 779, 784, 785, 794, 795, 797, 953, 963, 976, 976, 976, 981, 981, 987, 991, 991, 994, 994, 1018, 1023, 1033, 1047, 1077, 1078, 1080, 1084, 1087, 1087, 1087, 1087, 1088, 1089, 1141, 1141, 1146, 1146, 1152, 1154, 1166, 1169, 1178, 1178, 1188, 1188, 1200, 1292], "frequencies_at_zone_boundary_cm-1": {"Z": [-52, -52, -13, -13, -13, -13, 45, 45, 53, 53, 53, 53, 83, 83, 100, 100, 101, 101, 103, 103, 103, 103, 119, 119, 131, 131, 131, 131, 143, 143, 151, 151, 182, 182, 213, 213, 219, 219, 219, 219, 232, 232, 232, 232, 238, 238, 246, 246, 253, 253, 253, 253, 271, 271, 282, 282, 282, 282, 297, 297, 299, 299, 299, 299, 302, 302, 316, 316, 316, 316, 318, 318, 331, 331, 331, 331, 349, 349, 351, 351, 361, 361, 369, 369, 369, 369, 390, 390, 392, 392, 394, 394, 403, 403, 403, 403, 418, 418, 424, 424, 424, 424, 434, 434, 438, 438, 448, 448, 448, 448, 458, 458, 475, 475, 475, 475, 488, 488, 488, 488, 508, 508, 513, 513, 513, 513, 553, 553, 563, 563, 591, 591, 591, 591, 623, 623, 654, 654, 671, 671, 671, 671, 762, 762, 762, 762, 784, 784, 788, 788, 794, 794, 957, 957, 978, 978, 978, 978, 983, 983, 993, 993, 993, 993, 1024, 1024, 1045, 1045, 1078, 1078, 1083, 1083, 1087, 1087, 1087, 1087, 1089, 1089, 1143, 1143, 1143, 1143, 1153, 1153, 1168, 1168, 1184, 1184, 1184, 1184, 1292, 1292], "R": [-33, -33, -33, -33, 75, 75, 75, 75, 83, 83, 83, 83, 110, 110, 110, 110, 121, 121, 121, 121, 134, 134, 134, 134, 145, 145, 145, 145, 165, 165, 165, 165, 171, 171, 171, 171, 207, 207, 207, 207, 227, 227, 227, 227, 237, 237, 237, 237, 244, 244, 244, 244, 255, 255, 255, 255, 280, 280, 280, 280, 285, 285, 285, 285, 307, 307, 307, 307, 317, 317, 317, 317, 324, 324, 324, 324, 349, 349, 349, 349, 373, 373, 373, 373, 387, 387, 387, 387, 391, 391, 391, 391, 404, 404, 404, 404, 422, 422, 422, 422, 433, 433, 433, 433, 441, 441, 441, 441, 469, 469, 469, 469, 480, 480, 480, 480, 485, 485, 485, 485, 508, 508, 508, 508, 541, 541, 541, 541, 560, 560, 560, 560, 613, 613, 613, 613, 670, 670, 670, 670, 728, 728, 728, 728, 769, 769, 769, 769, 783, 783, 783, 783, 962, 962, 962, 962, 988, 988, 988, 988, 1003, 1003, 1003, 1003, 1021, 1021, 1021, 1021, 1077, 1077, 1077, 1077, 1088, 1088, 1088, 1088, 1137, 1137, 1137, 1137, 1156, 1156, 1156, 1156, 1175, 1175, 1175, 1175, 1223, 1223, 1223, 1223], "X": [-20, -20, 6, 6, 61, 61, 71, 71, 79, 79, 90, 90, 108, 108, 109, 109, 115, 115, 130, 130, 130, 130, 135, 135, 141, 141, 148, 148, 157, 157, 168, 168, 173, 173, 179, 179, 200, 200, 216, 216, 222, 222, 228, 228, 230, 230, 235, 235, 243, 243, 252, 252, 253, 253, 258, 258, 275, 275, 277, 277, 288, 288, 289, 289, 300, 300, 307, 307, 315, 315, 319, 319, 324, 324, 329, 329, 345, 345, 357, 357, 372, 372, 374, 374, 383, 383, 386, 386, 391, 391, 393, 393, 402, 402, 404, 404, 423, 423, 423, 423, 432, 432, 435, 435, 438, 438, 445, 445, 468, 468, 470, 470, 478, 478, 480, 480, 484, 484, 496, 496, 504, 504, 505, 505, 540, 540, 542, 542, 560, 560, 560, 560, 612, 612, 614, 614, 660, 660, 678, 678, 728, 728, 728, 728, 768, 768, 770, 770, 783, 783, 784, 784, 959, 959, 966, 966, 985, 985, 991, 991, 998, 998, 1008, 1008, 1021, 1021, 1022, 1022, 1077, 1077, 1077, 1077, 1088, 1088, 1088, 1088, 1132, 1132, 1142, 1142, 1155, 1155, 1166, 1166, 1172, 1172, 1178, 1178, 1203, 1203, 1235, 1235], "M": [52, 52, 63, 63, 69, 69, 85, 85, 87, 87, 94, 94, 100, 100, 102, 102, 119, 119, 125, 125, 144, 144, 146, 146, 155, 155, 161, 161, 169, 169, 180, 180, 182, 182, 195, 195, 200, 200, 209, 209, 213, 213, 220, 220, 222, 222, 227, 227, 236, 236, 244, 244, 257, 257, 262, 262, 274, 274, 278, 278, 284, 284, 287, 287, 290, 290, 308, 308, 310, 310, 310, 310, 310, 310, 323, 323, 328, 328, 345, 345, 374, 374, 386, 386, 387, 387, 390, 390, 391, 391, 395, 395, 402, 402, 404, 404, 412, 412, 419, 419, 420, 420, 427, 427, 445, 445, 457, 457, 461, 461, 466, 466, 489, 489, 490, 490, 493, 493, 515, 515, 515, 515, 517, 517, 518, 518, 542, 542, 543, 543, 551, 551, 622, 622, 629, 629, 681, 681, 700, 700, 718, 718, 722, 722, 760, 760, 768, 768, 769, 769, 770, 770, 965, 965, 972, 972, 985, 985, 988, 988, 990, 990, 1005, 1005, 1011, 1011, 1017, 1017, 1076, 1076, 1076, 1076, 1088, 1088, 1089, 1089, 1135, 1135, 1151, 1151, 1160, 1160, 1176, 1176, 1184, 1184, 1187, 1187, 1205, 1205, 1208, 1208], "A": [57, 57, 57, 57, 77, 77, 77, 77, 91, 91, 91, 91, 102, 102, 102, 102, 130, 130, 130, 130, 135, 135, 135, 135, 158, 158, 158, 158, 178, 178, 178, 178, 182, 182, 182, 182, 217, 217, 217, 217, 219, 219, 219, 219, 225, 225, 225, 225, 229, 229, 229, 229, 260, 260, 260, 260, 276, 276, 276, 276, 293, 293, 293, 293, 298, 298, 298, 298, 304, 304, 304, 304, 319, 319, 319, 319, 335, 335, 335, 335, 384, 384, 384, 384, 386, 386, 386, 386, 398, 398, 398, 398, 399, 399, 399, 399, 414, 414, 414, 414, 423, 423, 423, 423, 452, 452, 452, 452, 464, 464, 464, 464, 491, 491, 491, 491, 497, 497, 497, 497, 518, 518, 518, 518, 534, 534, 534, 534, 547, 547, 547, 547, 625, 625, 625, 625, 690, 690, 690, 690, 720, 720, 720, 720, 765, 765, 765, 765, 769, 769, 769, 769, 968, 968, 968, 968, 988, 988, 988, 988, 995, 995, 995, 995, 1015, 1015, 1015, 1015, 1076, 1076, 1076, 1076, 1089, 1089, 1089, 1089, 1141, 1141, 1141, 1141, 1166, 1166, 1166, 1166, 1197, 1197, 1197, 1197, 1200, 1200, 1200, 1200]}, "dispersion_cm-1": {"(ζ, 0, 0)": {"ζ = 0": [-32, -26, 0, 0, 0, 29, 30, 30, 47, 49, 52, 59, 59, 85, 86, 92, 97, 97, 106, 106, "…", 1178, 1188, 1188, 1200, 1212, 1292], "ζ = 1/8*": [-34, -32, 9, 18, 30, 31, 47, 54, 57, 60, 64, 64, 67, 68, 85, "…", 1187, 1192, 1199, 1211, 1286], "ζ = 1/4*": [-27, -24, 12, 12, 34, 37, 67, 69, 70, 72, 83, 85, 86, 90, 91, "…", 1185, 1199, 1203, 1210, 1271], "ζ = 1/2": [-20, -20, 6, 6, 61, 61, 71, 71, 79, 79, 90, 90, 108, 108, 109, 109, 115, 115, 130, 130, 131, 131, 135, 135, 141, 141, 148, 148, 157, 157, "…", 1166, 1166, 1172, 1172, 1178, 1178, 1203, 1203, 1235, 1235]}, "(ζ, ζ, 0)": {"ζ = 0": [-32, -26, 0, 0, 0, 29, 30, 30, 47, 49, 52, 59, 59, 85, 86, 92, 97, 97, 106, 106, "…", 1178, 1188, 1188, 1200, 1212, 1292], "ζ = 1/24*": [-32, -29, -8, 12, 23, 27, 39, 39, 42, 53, 56, 60, 61, 80, 81, "…", 1188, 1188, 1200, 1211, 1291], "ζ = 1/4*": [-27, 15, 18, 29, 51, 56, 69, 72, 83, 85, 88, 90, 92, 95, 100, "…", 1196, 1198, 1200, 1203, 1255], "ζ = 1/2": [52, 52, 63, 63, 69, 69, 85, 85, 87, 87, 94, 94, 100, 100, 102, 102, 119, 119, 125, 125, 144, 144, 146, 146, 155, 155, 161, 161, 169, 169, "…", 1176, 1176, 1184, 1184, 1187, 1187, 1205, 1205, 1208, 1208]}, "(0, 0, ζ)": {"ζ = 0": [-32, -26, 0, 0, 0, 29, 30, 30, 47, 49, 49, 59, 59, 85, 86, 92, 97, 97, 106, 106, 112, 114, "…", 1169, 1178, 1178, 1188, 1188, 1290, 1292], "ζ = 1/4*": [-44, -44, -14, -14, 23, 23, 40, 40, 40, 44, 47, 66, 66, 90, 91, 99, 99, 100, 107, 107, 110, "…", 1168, 1180, 1180, 1187, 1187, 1291, 1292], "ζ = 1/2": [-52, -52, -13, -13, -13, -13, 45, 45, 53, 53, 53, 53, 83, 83, 100, 100, 101, 101, 103, 103, 103, 103, 119, 119, 131, 131, 131, 131, 143, 143, 151, 151, 182, 182, 213, 213, 219, 219, 219, 219, "…", 1143, 1143, 1143, 1143, 1153, 1153, 1168, 1168, 1184, 1184, 1184, 1184, 1292, 1292]}}, "density_of_states": {"bin_width_cm-1": 100, "percent_of_modes": [6, 12, 14, 14, 15, 6, 4, 6, 0, 5, 7, 7, 2], "percent_imaginary": 1.0}, "mean_frequency_cm-1": null, "zero_point_energy_meV_per_atom": null, "vibrational_entropy_J_per_K_mol_atoms": null, "isochoric_heat_capacity_J_per_K_mol_atoms": null}, "structure": {"origin_choice": 2, "cell": {"a": 7.235, "c": 14.729}, "sites": [["Mg", "4b", 0.75, 0.25, 0], ["Cr", "4c", 0.25, 0.25, 0.0693], ["Si", "16g", 0.0103, 0.5888, 0.1443], ["O", "8f", 0.5579, 0.4421, 0.25], ["O", "16g", 0.0002, 0.1909, 0.8757], ["O", "16g", 0.0178, 0.6648, 0.4253]], "relaxed_in": "r²SCAN+U (U = 1 eV on Cr)", "starting_structure": "a calculated one from the Materials Project"}, "ground_state": {"method": "r²SCAN+U", "program": "our DFT code", "energy_above_hull_meV_per_atom": 55, "magnetic_order": "antiferromagnetic", "kind_of_order_is_decided_in_this_method": false}, "notes_on_the_results": {"notes": ["For the interpolation, each force constant, apart from the dipoles' part, which is summed by Ewald's method, is shared among its pair's periodic images, with weights that fall as the seventh power of their distance, and the shares are then adjusted to meet Born and Huang's conditions of rotational invariance and zero stress. That leaves the modes at the superlattice's own wavevectors as they were calculated.", "There are imaginary modes at 4 of the 6 wavevectors that were calculated. The lowest calculated mode is 52i cm⁻¹ at Z. It has 95% of its kinetic energy on O. O moves furthest. So the crystal would distort at 0 K, unless zero-point motion prevents it. Heat can make such a structure stable, which harmonic phonons can't show.", "The optical frequencies at Γ are without the shift of the longitudinal modes, which takes none above the highest.", "The sums over the modes don't count as values, since they need every mode to be real. With every imaginary mode, which is 1.0% of all, taken as a real one of the same size, the sums over the zone give a mean frequency of 507 cm⁻¹, a zero-point energy of 94.3 meV per atom, and at 298 K an entropy of 16.2 and a heat capacity of 15.9 J/(K·mol of atoms). The lowest gap in the spectrum runs from 797 to 953 cm⁻¹.", "The forces are those of its calculated antiferromagnetic order at 0 K.", "The dispersion's lines are in the reciprocal axes of the conventional cell, and run from Γ up to the wave that doubles the primitive cell. A point with * is interpolated, which is least sure for the lowest branches, and can make a real mode imaginary, or an imaginary one real. At ζ = 0 the longitudinal modes have their shift for that direction. Only the lowest and the highest modes are listed, and … stands for the rest.", "The remaining notes are on the crystal's structure and ground state.", "The lowest calculated mixture of competing phases rests on the fitted energy of Cr, with which that metal's compounds are usually off by 0.1 eV for each of its atoms, and seldom by over 0.3. Alloys and other metal-rich compounds of Cr are left out in r²SCAN+U, and one of them might lower the mixture.", "The magnetic order is undecided, since the lowest states are too close to rank with confidence.", "The gap depends on the order: in r²SCAN+U and on the same k-points, another state, with a net moment of 2.0 μB per formula unit, has a gap that is 0.12 eV narrower."]}, "run_times": {"this_property": ["Our DFT code, r²SCAN+U single point, 113 runs (spin-polarised): from 51 s (64 atoms, 32 k-points) to 6.3 min (128 atoms, 16 k-points) on 16 vCPUs, summing to 6.4 h.", "Our DFT code, PBEsol+U single point, 2 runs (64 atoms, 16 k-points, spin-polarised): 82 to 87 s each on 4 vCPUs (Intel Xeon).", "Our DFT code, PBEsol+U single point (64 atoms, 75 k-points, spin-polarised): 48 s on 16 vCPUs (Intel Xeon).", "Our DFT code, PBEsol+U search for the lowest filling of the orbitals (64 atoms, 4 k-points, spin-polarised, light settings): 45 s on 4 vCPUs (Intel Xeon).", "Our DFT code, PBEsol+U relaxation (64 atoms, 16 k-points, spin-polarised, 6 steps): 42 s on 16 vCPUs (Intel Xeon).", "Our DFT code, PBEsol+U single point with band energies, 2 runs (64 atoms, 75 k-points, spin-polarised): 28 s (bands at 3 k-points) and 51 s (bands at 15 k-points) on 16 vCPUs.", "Our DFT code, PBEsol+U DFPT permittivity and Born charges with their ground state (64 atoms, 16 k-points, further k-points of its own for the field's response, spin-polarised): 96 s on 16 vCPUs (Intel Xeon).", "phonopy, phonon spectrum and thermal properties from given force constants (64 atoms): 19 s on 4 vCPUs (AMD EPYC).", "phonopy, phonon spectrum and thermal properties from given force constants (64 atoms): 4.1 min on 1 vCPU (Intel Xeon).", "phonopy, phonon density of states from given force constants (64 atoms): 18 s on 1 vCPU (Intel Xeon).", "phonopy, phonon dispersion from given force constants (64 atoms): 6 s on 1 vCPU (Intel Xeon).", "Together these used 104 vCPU-hours."]}}